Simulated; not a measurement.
{"formula": "ScAl3", "space_group": "I4/mmm", "property": "optical response and colour of a metal", "method": {"name": "r²SCAN", "program": "dft", "known_error": "In our tests on 21 metals, its reflectance near 633 nm missed the measured one by 4 percentage points in the median, but by 19 to 28 in copper, TiN and AuAl₂, and in an earlier test by 38 in VN."}, "notes": ["The spectrum is that of independent particles, without local fields or spin–orbit coupling. The free electrons' damping isn't calculated, but taken as 0.1 eV. The transitions between bands are smeared by 0.1 eV, and their lifetimes, which would smooth peaks and dips, are left out.", "A reflectance is a flat surface's at normal incidence, and the colour is that of its mirror reflection in daylight. They and ε are means over polarisations. The film is free-standing and has that mean ε, and the sunlight is AM1.5G. The sphere is far smaller than the wavelength, and a value for a range is a mean over photon energy. The dip is the lowest clear local minimum from 390 to 750 nm, and its place is only rough.", "The lowest plasmon is taken as the first energy at which ε₁ rises through zero with an ε₂ under 2, or under 5 if that zero is sharp. The strongest peak of energy loss can lie far higher. Over 8 eV ε₁ often grazes zero, so the plasmon can be many eV wide, and another zero could have counted. Its energy hasn't been tested against measurement."], "values": {"unscreened_plasma_energy_of_free_electrons_eV": 6.2, "least_unscreened_plasma_energy_over_polarisations_eV": 5.84, "polarisation_of_plasmon_and_onset": "along c", "lowest_plasmon_eV": 15.42, "interband_onset_eV": null, "reflectance_percent": {"450 nm": 60, "550 nm": 53, "633 nm": 43, "650 nm": 42}, "permittivity_at_633_nm": {"ε1": 8.1, "ε2": 14}, "dip_in_reflectance": {"wavelength_nm": 670, "reflectance_percent": 41}, "interband_ε2": {"0.5 eV": 31, "0.75 eV": 28, "1 eV": 29, "1.25 eV": 23, "1.5 eV": 15, "2 eV": 15, "3 eV": 21, "5 eV": 11}, "colour_CIELAB": {"L*": 77, "a*": -4, "b*": -7, "C*": 8}, "sunlight_absorbed_by_an_opaque_piece_percent": 39, "daylight_through_a_10_nm_film_percent": 20, "width_of_hyperbolic_range_eV": 0.0, "absorption_of_a_small_sphere_in_water_um2_per_um3": {"400 to 700 nm": 10, "700 to 1350 nm": 7.0}, "mean_interband_ε2_from_800_to_2500_nm": 25}, "structure": {"cell": {"a": 4.004, "c": 8.767}, "sites": [["Sc", "2a", 0, 0, 0], ["Al", "2b", 0, 0, 0.5], ["Al", "4d", 0, 0.5, 0.25]], "relaxed_in": "r²SCAN", "starting_structure": "a calculated one from the Alexandria database"}, "ground_state": {"method": "r²SCAN", "program": "dft", "energy_above_hull_meV_per_atom": 105, "magnetic_order": "none"}, "notes_on_the_results": {"notes": ["The free electrons' plasma energy is 6.20 eV (5.8 across c and 6.9 along c). The plasmon is given for light polarised along c, where the crystal conducts best. That polarisation's ε₁ first rises through zero at 1.69 eV, but with an ε₂ of 10 that is too damped to count as a plasmon. The lowest zero that is sharp, or has little loss, is the plasmon at 15.42 eV.", "Up to 8 eV, the mean ε₂ of the transitions between bands has a local peak of 28 at 2.6 eV. For light polarised along c, the ε₂ of the transitions between bands is already over 1 at 0.3 eV, the lowest energy that is looked at, so no onset is given. A clear window, in which it stays under 1 just above the plasmon, is looked for only where the plasmon lies under 5 eV.", "At 633 nm, depending on the polarisation, it reflects 42% across c and 45% along c, a contrast of 4 points by the unrounded values.", "Between 0.5 and 5 eV, a small sphere of it in water absorbs with its most prominent peak at 1.69 eV, where its cross-section for each volume is 15 μm² per μm³ and ε is 0.10 + 10i for the polarisation that absorbs most. By 5 eV that cross-section has risen further, to 40. The sphere's plasmon needs ε₁ near −3.5 and a small ε₂.", "From 2.57 eV to 3.09 eV, ε₁ is negative for one polarisation and positive for another, and that is the widest of several such stretches. But to count as hyperbolic it has to be larger in size than ε₂ in both, and no such range is 0.05 eV wide. Within that stretch it comes nearest at 2.64 eV, where ε is 3.8 + 24i across c and −5.1 + 35i along c.", "The remaining notes are on the crystal's structure and ground state.", "The crystal lies 105 meV per atom above another structure of this formula, one from the Materials Project in space group Pm-3m."]}, "run_times": {"this_property": ["r²SCAN single point with independent-particle optics (4 atoms, 864 k-points, 27 empty bands, k·p interpolation between the k-points): 2.1 min on 4 vCPUs (AMD EPYC)."]}}